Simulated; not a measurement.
{"formula": "ZrSnS3", "space_group": "Pnma", "property": "the optical frequencies, with the atoms that move in each", "method": {"name": "lattice dynamics at Γ, starting from the crystal as relaxed in PBE+D3", "program": "our DFT code", "run_in": "PBE+D3", "as_run": ["Our DFT code calculated the vibrations at Γ by perturbation theory in PBE+D3, for the relaxed crystal."], "in_general": "The harmonic frequencies at the zone centre of the primitive cell are calculated in the ground state's own method and magnetic order, for a metal or an insulator. They leave out the longitudinal shift, anharmonicity and the rest of the zone, so they can't show that a crystal is stable. Against 15 or more crystals' measurements, r²SCAN's and HSE06's highest frequency was typically 2 or 3% off, more if soft. Our DFT code gives the force constants, or VASP the forces on displaced atoms, from which our own scripts take them. The scripts impose the crystal's symmetry and the acoustic sum rule, and find the modes."}, "notes": ["Our DFT code calculated the vibrations at Γ by perturbation theory in PBE+D3, for the relaxed crystal."], "values": {"lowest_optical_vibration_at_Γ_in_cm⁻¹": 32, "highest_vibration_at_Γ_without_the_longitudinal_shift_in_cm⁻¹": 334}, "structure": {"cell": {"a": 9.146, "b": 3.709, "c": 13.594}, "sites": [["Zr", "4c", 0.1649, 0.25, 0.0472], ["Sn", "4c", 0.0346, 0.25, 0.6715], ["S", "4c", 0.0094, 0.25, 0.8902], ["S", "4c", 0.1663, 0.25, 0.4877], ["S", "4c", 0.2739, 0.25, 0.2182]], "relaxed_in": "PBE+D3", "starting_structure": "a measured one from the Crystallography Open Database"}, "notes_on_the_results": {"notes": ["Optical vibrations at Γ in cm⁻¹, each with the element that has the largest share of its kinetic energy: 32 (44% Sn), 33 (42% Sn), 45 (89% Sn), 48 (85% Sn), 51 (80% Sn), 53 (82% Sn), 54 (80% Sn), 63 (69% Sn), 66 (50% Sn), 67 (44% Sn), 67 (57% Zr), 69 (48% Sn), 75 (58% Zr), 80 (80% Zr), 81 (82% Zr), 81 (58% Zr), 86 (79% Sn), 112 (45% Sn), 115 (46% Sn), 157 (50% Zr), 158 (60% Zr), 170 (66% S), 171 (69% S), 173 (88% S), 177 (83% S), 188 (87% S), 192 (84% S), 192 (87% S), 196 (87% S), 213 (92% S), 213 (91% S), 215 (90% S), 216 (90% S), 228 (76% S), 230 (78% S), 237 (99% S), 238 (99% S), 242 (87% S), 247 (99% S), 247 (99% S), 250 (82% S), 260 (85% S), 261 (84% S), 265 (94% S), 281 (77% S), 284 (98% S), 286 (72% S), 289 (80% S), 300 (83% S), 302 (58% S), 308 (74% S), 315 (94% S), 318 (98% S), 319 (93% S), 325 (97% S), 330 (75% S), 334 (68% S). In a polar crystal these are the transverse frequencies.", "Each element's frequency in cm⁻¹, if one of its atoms moved in every primitive cell, all in step, with the other atoms held, as a root mean square over sites and directions: Zr 167, Sn 102 and S 238. That leaves out the forces between an atom and its own copies, the nearest 3.7 Å away, so an atom that moved alone could be far faster. The root mean square of all the frequencies at Γ, with the three acoustic ones as zero, is 204 cm⁻¹."]}, "run_times": {"this_calculation": ["Our DFT code, PBE+D3 DFPT Γ-point phonons with their ground state, 2 runs (20 atoms): 5.0 min (84 k-points) and 32 min (330 k-points) on 16 vCPUs."]}}